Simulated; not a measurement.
{"formula": "CaMgPd", "space_group": "Pnma", "property": "orbital make-up of the electronic states", "method": {"name": "r²SCAN, with Löwdin's projections of the states", "program": "our DFT code", "known_error": "In our tests on 61 crystals, our DFT code and VASP agreed within 0.05 eV on a centre and 1 point on a share nine times in ten, but another choice of orbitals often changes a share by 10 to 60% of itself, and typically moves a centre by 0.1 eV, or by 0.3 for an early metal's d and 0.7 for a metal's p."}, "notes": ["Our DFT code projects the states on free atoms' orbitals, made orthogonal by Löwdin's method, and our own script averages over energy, so counts and shares are approximate.", "A shell's centre is the mean energy of the middle 80% of its filled states, over all its element's atoms, and its marks are the means around their 10% and 90% points. Its count includes its share of the bonds, so a formally empty shell has one too.", "Energies are from the Fermi level, and states are counted down to −12 eV. A shell may have gaps between its marks, so its centre is a mean and needn't be a level. Weight in a distant band can pull a mark far out, and the centre too.", "Densities of states are of both spins, and are converged to about 5%, except beside narrow peaks and in dips. Those at the Fermi level are averaged over about 0.1 eV, so beside a steep edge they take in its tail.", "The empty d shell of Ca is projected on for the shares, and not for the counts.", "The d shell of Ca is wide enough to take in part of the neighbours' states, so its weight at the Fermi level can be too high."], "caution": "Some of these results are doubtful; see the notes after them.", "values": {"filled_shells": {"Pd 4d": {"electrons_per_atom": 9.7, "centre_eV": -3.05, "lower_mark_eV": -3.6, "upper_mark_eV": -2.6}}, "states_at_the_fermi_level_per_eV_per_atom": 0.4, "mean_states_per_eV_per_atom_in_ranges_from_the_fermi_level": {"−1.5 to 0 eV": 0.35, "−0.3 to 0 eV": 0.39, "0 to 0.3 eV": 0.43, "0 to 1.5 eV": 0.53}, "shares_at_the_fermi_level_percent": {"Ca 3d": 29, "Pd 4d": 7, "the rest": 63}, "states_at_the_fermi_level_per_eV_per_atom_of_its_element": {"Ca 3d": 0.35, "Pd 4d": 0.089}}, "structure": {"cell": {"a": 7.339, "b": 4.309, "c": 8.48}, "sites": [["Ca", "4c", 0.0304, 0.25, 0.1758], ["Mg", "4c", 0.139, 0.25, 0.5615], ["Pd", "4c", 0.2709, 0.25, 0.8751]], "relaxed_in": "r²SCAN", "starting_structure": "a calculated one from the Materials Project"}, "ground_state": {"method": "r²SCAN", "program": "our DFT code", "energy_above_hull_meV_per_atom": 0, "magnetic_order": "none"}, "notes_on_the_results": {"notes": ["Within 1.5 eV of the Fermi level the density of states, per eV and atom and averaged over about 0.1 eV, is highest (0.83) at the upper end of that range. Within 1.5 eV of the Fermi level it is lowest (0.30) at −0.40 eV.", "The rest of the states lies in shells that aren't named, such as most elements' outer s, or in no orbital, as between the atoms. At the Fermi level it is so large that the named shells are a poor description. Most metals' empty p shells aren't projected on, so their neighbours' counts and shares take in part of that weight."]}, "run_times": {"this_property": ["Our DFT code, r²SCAN single point with density of states, 2 runs (12 atoms, 200 k-points, 1,080-point k-mesh for the density of states): 19 to 26 s each on 16 vCPUs (AMD EPYC).", "Of these, the runs added for the analysis of the shells (methods run: r²SCAN) used 5.1 vCPU-minutes.", "Of these, the runs added for the analysis of the Fermi level (methods run: r²SCAN) used 6.9 vCPU-minutes.", "A calculation may also rest on runs that weren't added for it."]}}